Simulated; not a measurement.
{"formula": "Ta2W2O11", "space_group": "C2", "property": "dielectric response", "method": {"name": "r²SCAN perturbation theory, at 0 K", "program": "dft"}, "notes": ["The indices and the reflectance, at normal incidence, hold well below the gap and above the vibrations, and the polarisability is by Clausius and Mossotti's relation. A single permittivity is a mean over directions, and the single index and the reflectance follow from the mean electronic permittivity. The principal indices are listed lowest first, and the birefringence is their spread.", "Tensors have x along a and y in the plane of a and b, and a Born tensor is that of the atom at its site's listed position, with a row for each direction of the field. An element's sites are numbered in the structure's order.", "The listed frequencies are harmonic, at Γ and transverse, with each degenerate set given once, and a negative one is imaginary. Stability away from Γ wasn't calculated.", "The values leave out spin–orbit coupling.", "The remaining notes are on the crystal's structure and ground state.", "The gap in r²SCAN is typically 20 to 30% too narrow, by our tests.", "With spin–orbit coupling a gap in r²SCAN is usually too narrow, so it needn't be nearer the real one than the gap without."], "caution": "Some of these results are doubtful; see the notes after them.", "structure": {"cell": {"a": 12.588, "b": 7.232, "c": 13.861, "beta": 114.86}, "sites": [["Ta", "4c", 0.2332, 0, 0.2717], ["Ta", "4c", 0.2492, 0.3315, 0.9613], ["W", "2a", 0, 0.1079, 0], ["W", "2b", 0, 0.5818, 0.5], ["W", "4c", 0.2296, 0.2729, 0.4878], ["O", "4c", 0.0904, 0.3635, 0.4727], ["O", "4c", 0.095, 0.2693, 0.9717], ["O", "4c", 0.0976, 0.7361, 0.4765], ["O", "4c", 0.0937, 0.9031, 0.98], ["O", "4c", 0.1058, 0.0885, 0.1491], ["O", "4c", 0.1054, 0.5605, 0.646], ["O", "4c", 0.1995, 0.8343, 0.3528], ["O", "4c", 0.2021, 0.2155, 0.3522], ["O", "4c", 0.2136, 0.5807, 0.9925], ["O", "4c", 0.2201, 0.3408, 0.8185], ["O", "4c", 0.222, 0.0346, 0.5246]], "relaxed_in": "r²SCAN", "starting_structure": "a calculated one from the Alexandria database"}, "values": {"static_permittivity": null, "electronic_permittivity": 3.74, "ionic_permittivity": null, "refractive_index": 1.93, "principal_refractive_indices": [1.893, 1.924, 1.981], "birefringence": 0.088, "reflectance_below_the_gap": 0.101, "electronic_polarisability_Å3_per_formula_unit": 32.6, "static_permittivity_tensor": null, "electronic_permittivity_tensor": [[3.92, 0, 0.02], [0, 3.7, 0], [0.02, 0, 3.59]], "born_charges_e": [{"site": "Ta1", "mean": 6.34, "tensor": [[5.21, -1.0, 0.24], [-0.77, 4.21, 0.23], [0.08, 1.19, 9.6]]}, {"site": "Ta2", "mean": 6.57, "tensor": [[7.28, 1.65, -0.25], [1.93, 8.02, -0.42], [-0.67, -0.19, 4.39]]}, {"site": "W1", "mean": 8.95, "tensor": [[10.78, 0, 0.46], [0, 6.46, 0], [1.9, 0, 9.62]]}, {"site": "W2", "mean": 8.12, "tensor": [[11.29, 0, 2.06], [0, 6.24, 0], [1.11, 0, 6.84]]}, {"site": "W3", "mean": 7.88, "tensor": [[7.58, -2.1, -1.04], [-2.0, 10.34, 1.04], [-0.77, 0.97, 5.74]]}, {"site": "O1", "mean": -2.71, "tensor": [[-4.69, 2.58, 0.06], [2.39, -2.68, -0.17], [0.08, -0.18, -0.76]]}, {"site": "O2", "mean": -2.88, "tensor": [[-5.18, -2.18, 0.75], [-2.49, -2.38, 0.53], [0.34, 0.33, -1.08]]}, {"site": "O3", "mean": -2.68, "tensor": [[-5.15, -1.97, -0.11], [-2.16, -1.99, 0.12], [0.01, 0.15, -0.89]]}, {"site": "O4", "mean": -2.74, "tensor": [[-4.55, 2.32, -0.82], [1.84, -2.42, 0.35], [-0.62, 0.24, -1.25]]}, {"site": "O5", "mean": -3.08, "tensor": [[-1.66, 0.7, -1.75], [0.51, -1.03, 0.74], [-2.1, 1.18, -6.54]]}, {"site": "O6", "mean": -2.64, "tensor": [[-2.89, 0.37, -2.4], [0.13, -0.95, 0.38], [-2.09, 0.94, -4.09]]}, {"site": "O7", "mean": -2.28, "tensor": [[-1.25, -0.73, 1.2], [-0.66, -2.07, 1.72], [1.13, 1.49, -3.54]]}, {"site": "O8", "mean": -2.37, "tensor": [[-1.52, 0.87, 1.22], [0.89, -2.12, -1.66], [1.02, -1.59, -3.48]]}, {"site": "O9", "mean": -2.73, "tensor": [[-1.53, 0.8, 0.17], [0.53, -5.71, -1.61], [0.17, -1.33, -0.96]]}, {"site": "O10", "mean": -2.43, "tensor": [[-1.68, -0.75, 1.38], [-0.74, -1.09, 0.92], [1.82, 1.34, -4.5]]}, {"site": "O11", "mean": -2.78, "tensor": [[-0.99, 0.17, 0.08], [0.43, -6.49, 0.64], [0.09, 0.19, -0.86]]}], "infrared_active_frequencies_cm-1": [-27, 34, 54, 62, 70, 76, 93, 100, 111, 112, 114, 131, 136, 143, 152, 152, 163, 165, 181, 181, 185, 197, 203, 223, 223, 224, 229, 241, 248, 261, 272, 276, 277, 283, 290, 298, 298, 302, 303, 306, 313, 314, 331, 337, 342, 366, 380, 387, 391, 398, 406, 407, 414, 419, 425, 434, 438, 447, 453, 455, 459, 465, 477, 487, 495, 570, 589, 598, 620, 633, 643, 679, 688, 695, 696, 706, 723, 747, 766, 801, 903, 959, 965, 976, 988, 1010, 1012], "permittivity_that_each_adds": null, "other_optical_frequencies_cm-1": [], "highest_polar_longitudinal_frequency_cm-1": 1013}, "ground_state": {"method": "r²SCAN", "program": "dft", "energy_above_hull_meV_per_atom": 111, "magnetic_order": "none"}, "notes_on_the_results": {"notes": ["The static permittivity is too unsure to count as a result. A vibration at Γ is imaginary, at 27i cm⁻¹, so in r²SCAN the crystal would distort, unless zero-point motion or heat holds it. The ions' response holds only at a minimum. Moving the atoms along the vibration at 27i cm⁻¹ would lower the space group to P1. From the electrons and the real vibrations alone, the static permittivity would be 20.6 along b, and from 24.3 to 26.2 in the plane of a and c, with a mean of 23.7. That leaves out a polar vibration that came out imaginary or at zero, so a real crystal's value may be far higher for a field along that vibration's dipole.", "The lowest optical vibration's kinetic energy is 53% O, 26% Ta and 20% W, and the highest one's 98% O.", "By site, the lowest vibration's kinetic energy is 28% O9, 24% Ta2 and 10% W1.", "The remaining notes are on the crystal's structure and ground state.", "Another structure of this formula, one from OQMD in space group R-3m, lies 77 meV per atom below the crystal."], "on_the_method": {"known_error": "In our tests against measurements, in r²SCAN, electronic permittivities under 5, in transition metals' compounds, were typically 10% off (4 crystals)."}}, "run_times": {"this_property": ["r²SCAN DFPT Γ-point phonons, permittivity and Born charges with their ground state (30 atoms, 30 k-points, further k-points of its own for the field's response): 4.7 min on 16 vCPUs (Intel Xeon)."]}}